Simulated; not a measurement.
{"formula": "VO", "space_group": "Pmmn", "property": "magnetic ground state among collinear orders", "method": {"name": "r²SCAN+U (U = 1 eV on V)", "program": "dft", "known_error": "On oxides and halides with a U in our tests, it told rightly whether a magnet has a net moment or is an antiferromagnet in 158 of 184, missed measured ordered moments by 0.3 μB on average, and gave an order to 10 of 11 that really have none."}, "notes": ["The moments are spins alone, and a site's is that within a sphere whose radius is about 0.4 of its atom's shortest bond.", "In our tests on oxides, the gap in r²SCAN with a U missed measured ones by 0.5 eV on average, and was about as often too wide as too narrow."], "caution": "Some of these results are doubtful; see the notes after them.", "values": {"magnetic_order": "antiferromagnetic", "kind_of_order_is_decided_in_this_method": true, "net_moment_μB_per_formula_unit": 0.0, "site_moments_μB": {"V": [2.17, -2.17]}, "list_of_orders": [{"order": "spins opposed in half of the V–V pairs at 3.00 Å, all at 3.05 Å and 1/3 at 4.31 Å", "energy_meV_per_magnetic_atom": -351}, {"order": "spins opposed in all of the V–V pairs at 3.00 Å, 1/4 at 3.05 Å and half at 4.31 Å", "energy_meV_per_magnetic_atom": -336}, {"order": "spins opposed in all of the V–V pairs at 3.00 Å, half at 3.05 Å and all at 4.31 Å", "energy_meV_per_magnetic_atom": -334}, {"order": "spins opposed in all of the V–V pairs at 3.00 Å, none at 3.05 Å and none at 4.31 Å", "energy_meV_per_magnetic_atom": -329}, {"order": "the ground state's order (spins opposed in 3/4 of the V–V pairs at 3.00 Å, half at 3.05 Å and 2/3 at 4.31 Å)", "energy_meV_per_magnetic_atom": -312}, {"order": "parallel spins", "energy_meV_per_magnetic_atom": 0}]}, "structure": {"origin_choice": 2, "cell": {"a": 3.149, "b": 4.299, "c": 2.958}, "sites": [["V", "2a", 0.25, 0.25, 0.2146], ["O", "2b", 0.25, 0.75, 0.2818]], "relaxed_in": "r²SCAN+U (U = 1 eV on V)", "starting_structure": "a calculated one from the Materials Project"}, "ground_state": {"method": "r²SCAN+U", "program": "dft", "energy_above_hull_meV_per_atom": 0}, "notes_on_the_results": {"notes": ["By their coarse meshes of k-points, the list's energies can be several meV off.", "The crystal's relaxation began in space group C2/m with 4 atoms in the primitive cell, and ended within 0.03 Å of the higher symmetry of space group Pmmn.", "The lowest calculated mixture of competing phases rests on the fitted energy of V, with which that metal's compounds are usually off by 0.1 eV for each of its atoms, and seldom by over 0.3. Alloys and other metal-rich compounds of V are left out in r²SCAN+U, and one of them might lower the mixture.", "Spins are opposed in all of the V–V pairs at 2.95 Å and in none at 3.15 Å. The spins form (001) layers 1.3 to 1.7 Å apart, two up and two down. The pairs that O bridges at over 140° are V–O–V at 4.30 Å (169°), all parallel; and V–O–V at 4.32 Å (180°), all opposed.", "This is the lowest state found from 22 collinear starts. The list's distances and energies, per V, are from rougher runs with fewer k-points, on one structure close to the final one. With the two compared states relaxed and with the full k-points, this state lies 329 meV per V below parallel spins. The order that is lowest in the list was relaxed too, and ended clearly higher. The list leaves out further states, from −327 up.", "By our own fit to the orders' energies, the couplings compete. So a non-collinear order, which this search leaves out, may be lower on the undistorted crystal, although this order's distortion can make up for that."]}}